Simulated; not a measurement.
{"formula": "Cr8Ru", "space_group": "I4/mmm", "property": "magnetic ground state among collinear orders", "method": {"name": "r²SCAN", "program": "dft", "known_error": "On metals of V to Ni other than oxides and halides in our tests, it told rightly whether a magnet has a net moment or is an antiferromagnet in 82 of 96, made strong magnets' net moments 14% too large on average, and gave moments to 13 of 22 that have no magnetic order. Its competing phases and elements may have used any of our builds. Put on one zero, their energies agreed within 0.13 meV per atom in nine of ten, but about one magnetic run in fifty ended in another state."}, "notes": ["The moments are spins alone, and a site's is that within a sphere whose radius is about 0.4 of its atom's shortest bond.", "A label such as Cr1 counts that element's sites, in the structure's order.", "r²SCAN puts the magnetic metals Cr, Fe and Co too low in energy beside many of their compounds, so one that has been made can seem unstable, most of all where that element is among its competing phases.", "Plain r²SCAN's moments in the antiferromagnetic metals that we tested were about right where the measured ones are large, but 1 to 2 μB too high where those are about 2 μB or less. Plain r²SCAN also gives moments, small or large, to many metals that have no magnetic order.", "r²SCAN's large moments on Cr made several metals' volumes over 5% too large in our tests."], "caution": "Some of these results are doubtful; see the notes after them.", "values": {"magnetic_order": "antiferromagnetic", "kind_of_order_is_decided_in_this_method": true, "net_moment_μB_per_formula_unit": 0.0, "site_moments_μB": {"Cr1": [2.37, -2.37], "Cr2": [2.51, -2.51], "Ru": [0.24, -0.24]}, "list_of_orders": [{"order": "the ground state's order (spins opposed in all of the Cr1–Cr1 pairs at 2.52 Å and all of the Cr1–Cr2 pairs at 2.56 Å)", "energy_meV_per_magnetic_atom": -393}, {"order": "spins opposed in all of the Cr1–Cr1 pairs at 2.52 Å and 3/4 of the Cr1–Cr2 pairs at 2.56 Å", "energy_meV_per_magnetic_atom": -88}, {"order": "spins opposed in none of the Cr1–Cr1 pairs at 2.52 Å and half of the Cr1–Cr2 pairs at 2.56 Å (0.8 to 1.9 μB on Cr)", "energy_meV_per_magnetic_atom": -38}, {"order": "no moments", "energy_meV_per_magnetic_atom": 0}]}, "structure": {"cell": {"a": 8.9, "c": 2.953}, "sites": [["Cr", "8h", 0.3313, 0.3313, 0], ["Cr", "8i", 0.3319, 0, 0], ["Ru", "2a", 0, 0, 0]], "relaxed_in": "r²SCAN", "starting_structure": "a calculated one from the Alexandria database"}, "ground_state": {"method": "r²SCAN", "program": "dft", "energy_above_hull_meV_per_atom": 49}, "notes_on_the_results": {"notes": ["By their coarse meshes of k-points, the list's energies can be several meV off.", "Spins are opposed in all of the Cr1–Cr1 pairs at 2.52 Å and in all of the Cr1–Cr2 pairs at 2.56 Å. The spins form alternating (001) layers, 1.5 Å apart.", "This is the lowest state found from 45 collinear starts. The list's distances and energies, per Cr, are from rougher runs with fewer k-points, on one structure close to the final one. With the two compared states relaxed and with the full k-points, this state lies 253 meV per Cr below the state without moments. The list leaves out further states, from −6.4 up."]}}